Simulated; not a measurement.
{"formula": "Cs2CdGe3Se8", "space_group": "P2_12_12_1", "property": "a calculation that gave no result", "of": "the gap in a hybrid made for molecules, with unscreened exchange at long range", "method": {"name": "a long-range corrected hybrid, starting from the crystal as relaxed in r²SCAN+rVV10", "program": "The DFT code and perhaps", "settings": {"hybrid": "CAM-B3LYP"}, "in_general": "CAM-B3LYP (Yanai et al., 2004) and LC-ωPBE (Vydrov and Scuseria, 2006) lack a crystal's screening. Spin–orbit coupling and zero-point motion are left out. Allowing for those, in our tests CAM-B3LYP's gaps were 1 to 3 eV too wide in semiconductors and main-group oxides, and LC-ωPBE's 4 to 5, reaching 5 and 7 with partly filled d shells. CAM-B3LYP was within about 1 eV in alkali halides and alkaline-earth fluorides. The DFT code gives the levels and the moments. Our own scripts find the band edges, taking levels between the k-mesh's points from a like hybrid of shorter range."}, "notes": ["Its times may leave out other runs that it had begun."], "structure": {"cell": {"a": 7.716, "b": 12.597, "c": 17.847}, "sites": [["Cs", "4a", 0.2307, 0.1874, 0.3472], ["Cs", "4a", 0.2446, 0.1187, 0.9492], ["Cd", "4a", 0.0176, 0.0014, 0.6534], ["Ge", "4a", 0.0178, 0.5272, 0.3452], ["Ge", "4a", 0.2368, 0.5532, 0.675], ["Ge", "4a", 0.2412, 0.5633, 0.0167], ["Se", "4a", 0.0049, 0.9121, 0.2635], ["Se", "4a", 0.0005, 0.401, 0.4477], ["Se", "4a", 0.0065, 0.1279, 0.7717], ["Se", "4a", 0.0138, 0.1275, 0.5341], ["Se", "4a", 0.2177, 0.3687, 0.6408], ["Se", "4a", 0.2246, 0.1361, 0.1509], ["Se", "4a", 0.2317, 0.3785, 0.0496], ["Se", "4a", 0.2409, 0.365, 0.8414]], "relaxed_in": "r²SCAN+rVV10", "starting_structure": "a measured one from the Crystallography Open Database"}, "notes_on_the_results": {"notes": ["The run of CAM-B3LYP didn't finish."]}, "run_times": {"this_calculation": ["CAM-B3LYP single point (56 atoms, 4 k-points): 20 min on 32 vCPUs (Intel Xeon).", "The DFT code, double-range-separated hybrid single point with band energies, unfinished (56 atoms, 4 k-points, bands at 2 k-points): 13 h on 32 vCPUs (AMD EPYC).", "Together these used 411 vCPU-hours."]}}